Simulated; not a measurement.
{"formula": "SrPb5S6", "space_group": "C2/m", "property": "refractive index and optical absorption", "method": {"name": "r²SCAN+rVV10 by independent particles, moved to HSE06's gap, without excitons, local fields, phonons or spin–orbit coupling", "program": "dft", "known_error": "In our tests on 54 crystals with direct gaps over 1.2 eV, it missed the refractive index measured below the gap by 3% on average, while Abbe numbers were about a quarter too high, and absorption near the edge was often only half the measured."}, "notes": ["The onsets share the error of HSE06's gap. In our tests on 56 compounds of Tl, Pb or Bi, HSE06 without spin–orbit coupling missed the measured gap by 0.5 eV on average, and was usually too wide.", "Coordinates of k are in the reciprocal axes of the conventional cell.", "The remaining notes are on the crystal's structure and ground state.", "Without spin–orbit coupling, the gap in r²SCAN+rVV10 of a compound of Pb, Bi or Po can be far wider than the real one, as it is in PbTe and Bi₂Te₃.", "With spin–orbit coupling a gap in r²SCAN+rVV10 is usually too narrow, so it needn't be nearer the real one than the gap without."], "caution": "Some of these results are doubtful; see the notes after them.", "values": {"refractive_index_at_long_wavelengths": 3.27, "electronic_permittivity": 10.7, "refractive_index_at_589_nm": 4.04, "refractive_index_at_589_nm_by_polarisation": {"at 35° from a": 4.0, "along b": 4.01, "at 16° from c": 4.1}, "birefringence_at_long_wavelengths": 0.025, "birefringence_at_589_nm": 0.102, "abbe_number": null, "onset_of_direct_absorption_at_1_per_μm_eV": 1.7, "onset_above_band_gap_eV": 0.21, "onset_of_direct_absorption_at_10_per_μm_eV": 2.33, "direct_absorption_at_589_nm_per_μm": 5.3, "efficiency_of_an_ideal_solar_cell_0.5_μm_thick_by_direct_absorption_percent": 25.5}, "structure": {"cell": {"a": 7.296, "b": 12.637, "c": 7.298, "beta": 109.47}, "sites": [["Sr", "2a", 0, 0, 0], ["Pb", "2d", 0, 0.5, 0.5], ["Pb", "4g", 0, 0.3334, 0], ["Pb", "4h", 0, 0.1668, 0.5], ["S", "4i", 0.2495, 0, 0.7503], ["S", "8j", 0.2493, 0.1665, 0.2491]], "relaxed_in": "r²SCAN+rVV10", "starting_structure": "a calculated one from the Alexandria database"}, "ground_state": {"method": "r²SCAN+rVV10", "program": "dft", "energy_above_hull_meV_per_atom": 6, "magnetic_order": "none"}, "notes_on_the_results": {"notes": ["Every transition is moved up by 0.25 eV, which makes the least direct gap 1.49 eV, as in HSE06. That is also its band gap.", "The transition across r²SCAN+rVV10's least direct gap, at the zone-boundary point k = (0, 1, 0), is allowed: its Kane energy 2|p|²/m is 1.00 eV, as a mean over polarisations.", "The polarisations' onsets lie close together: their spread, from where one reaches 1 per μm to where all do, is 0.08 eV.", "Up to 8 eV, the mean ε₂, smoothed by 0.1 eV, has a peak of 22 at 3.9 eV.", "Light of 589 nm lies above the direct gap, so the index there is the real part of a complex one, which we haven't tested and which can change fast with the wavelength. The mean index rises by 0.4201 from 656 to 486 nm, for an Abbe number of 7.2, which doesn't count, since the crystal absorbs at or near those wavelengths.", "Sunlight (AM1.5G) offers 29.3 mA/cm² above the band gap of 1.49 eV, of which a film 500 nm thick on a mirror, with no reflection at its front, absorbs 23.3. With only the radiative loss of a perfect absorber with that gap, a film's efficiency would be 25.5%.", "Spin–orbit coupling, which is left out, narrows the least direct gap by 0.48 eV, and may move the onsets by as much. The absorption at 589 nm could then be much stronger. A solar cell's efficiency could be far from this one."]}, "run_times": {"this_property": ["HSE06 single point with band energies (12 atoms, 60 k-points, bands at 5 k-points): 26 s on 16 vCPUs (AMD EPYC).", "r²SCAN+rVV10 single point with independent-particle optics (12 atoms, 63 k-points, 121 bands, k·p interpolation between the k-points): 96 s on 4 vCPUs (Intel Xeon).", "r²SCAN+rVV10 single point with independent-particle optics (12 atoms, 63 k-points, 1 k-point for the optics, 24 empty bands): 39 s on 4 vCPUs (Intel Xeon).", "Together these used 16 vCPU-minutes."]}}